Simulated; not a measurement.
{"material": "amorphous SiO₂/largely crystalline HfO₂ with an oxide layer of 75% Ta and 25% Pr", "family": "dipole layers between amorphous silica and largely crystalline hafnia", "design": {"dopant": "Pr", "codopant": "Ta", "share": 75}, "added_cations_1e14_per_cm2": {"Pr": 1.81, "Ta": 5.44}, "method": "Learned potentials made this structure. NEP89 quenched the two films, and PET-MAD relaxed them, and then, with every mass set to 25 u, melted the middle of the stack at 5000 K, held it at 3200 K for 4.5 ps, cooled it to 1400 K in 9 ps and then to 100 K, and relaxed it. r²SCAN in our DFT code at 500 eV (PAW, Γ point, dipole correction) then relaxed it for up to 12 steps, towards 0.12 eV/Å. Atoms tagged 0 stayed where the potentials put them, and those tagged 2 moved as one body. The undoped stacks' and crystalline oxides' values were calculated beforehand in our DFT code, with the same PAW files. A threshold shift is the vacuum step of a blank, which is the same stack with a layer of HfO₂, less this stack's. The learned potential is poor for open 4f shells, so it melted La in place of Pr, and only the DFT relaxation tells the two apart. There Pr is trivalent, with its 4f electrons held in the core, so their levels are left out of the gap.", "check_against_measurements": "This method missed its check: for six elements, differences between mean shifts were 0.32 V off, where 0.25 was allowed and predicting no change gives 0.44. That supports a large change's direction, and not its size. The other quantities are unchecked. No measured shift was compared for Pr.", "limits": "There is no silicon channel, gate metal or fixed charge, and the layer was put at the interface by hand. The potentials have no explicit long-range electrostatics. PET-MAD's energies favour large dipoles more than r²SCAN's do, so it probably exaggerates differences between layers. The slab's free faces can set its gap. The melt's height is fixed by an assumed volume for each oxide, which the added thickness mostly repeats.", "note": "This is one small glass. Its step scatters from glass to glass by 0.6 to 1.2 V, depending on the layer, so only the mean of many is a prediction. A state's shares are as our DFT code divides it among the atoms, and another division would give other shares.", "caution": "Some of these results are doubtful; see the notes after them.", "zero_of_the_shifts": "The blank only adds HfO₂ to HfO₂, which should shift nothing, yet its vacuum step lies 0.26 ± 0.05 V from that of the stack with no layer, for an unknown cause. So the zero of these shifts is unsure by about that much, and those from the blank were mostly more negative than the measured ones. This layer's mean shift is negative from the blank and positive from the stack with no layer, so the calculation doesn't show which way it moves a threshold.", "threshold_shift_of_all_cells_V": {"mean": -0.26, "standard_error": 0.074, "cells": 127, "mean_from_the_stack_with_no_layer": 0.009}, "r2SCAN": {"vacuum_step_hafnia_less_silica_eV": -0.595, "slab_gap_eV": 4.089, "highest_filled_state_shares": {"O": 0.95, "Si": 0.0, "Hf": 0.05, "Ta": 0.0, "Pr": 0.0}, "lowest_empty_state_shares": {"O": 0.34, "Si": 0.0, "Hf": 0.08, "Ta": 0.57, "Pr": 0.0}, "threshold_shift_V": -0.924, "largest_force_left_eV_per_angstrom": 0.102, "dopants": {"Pr": {"effective_coordination_number": 3.91, "oxygen_bond_angstrom": 2.339, "share_of_its_oxygens_on_Si": 0.25, "share_of_its_oxygens_on_Hf": 0.5}, "Ta": {"effective_coordination_number": 5.29, "oxygen_bond_angstrom": 1.957, "share_of_its_oxygens_on_Si": 0.0, "share_of_its_oxygens_on_Hf": 0.81}}, "Si_O_Si_bridges": 46, "oxygens_on_one_Si": 4, "O_O_bonds": 0}, "structure_from_the_learned_potentials": {"cell_angstrom": [10.5, 10.5, 30.0], "elements": "O Si O Si O O O Si O O Si Si O O Si Si O Si O Si O O O O O O Si O O Si Si O Si O O O O O O O O O Si O Si Si Si Si O O O O O O O O Si Si O O O O Si Si O O Si O O O O Si O O Hf O Hf O O O O O O O Hf Hf O Hf O O O O O O O O O O O Hf O Hf O O O Hf Hf O Hf O Hf O O O O Hf O O O O O Hf Hf Hf O Hf O Hf O O O O O Hf Hf O Hf Hf Hf O Hf O Hf O O O O O O O O O O O O Ta O Pr O Ta Pr Ta O O O Ta Ta Ta O O", "tags": "10011010111001110001011000111001110010000001100101111000100010110011111012112111111111122212211122222221211122212221212122211111222121122221112211111111111111111111111111", "positions_angstrom": [[3.005, 0.946, 12.117], [8.084, 5.656, 6.755], [2.458, 1.23, 7.952], [0.368, 1.932, 13.798], [4.16, 5.897, 10.009], [4.621, 7.228, 5.66], [2.355, 2.878, 10.092], [8.967, 0.831, 7.34], [7.038, 9.026, 15.85], [5.838, 7.955, 10.516], [1.939, 1.828, 11.299], [7.81, 8.662, 6.957], [7.625, 8.585, 8.59], [4.771, 6.523, 12.414], [5.015, 5.35, 11.239], [6.552, 9.14, 9.662], [8.011, 5.58, 8.384], [2.859, 3.557, 5.922], [8.404, 7.239, 6.428], [8.63, 7.085, 12.431], [5.014, 1.647, 7.398], [8.682, 7.061, 10.806], [7.389, 3.124, 11.979], [6.356, 9.006, 6.325], [0.539, 3.223, 8.12], [4.599, 8.04, 8.124], [5.919, 2.601, 11.449], [9.068, 4.547, 10.467], [8.631, 5.476, 12.881], [5.016, 5.669, 6.074], [3.93, 6.607, 8.55], [7.131, 10.074, 10.863], [1.285, 7.394, 9.492], [4.792, 3.785, 11.658], [9.648, 1.973, 6.391], [4.716, 5.544, 7.652], [1.198, 0.67, 10.453], [10.43, 6.488, 9.108], [6.643, 5.344, 5.99], [5.637, 10.237, 8.914], [2.336, 6.854, 8.308], [2.965, 3.714, 7.534], [6.07, 1.26, 8.545], [5.74, 1.298, 12.392], [5.774, 7.774, 12.14], [10.417, 3.417, 6.601], [4.815, 8.59, 6.594], [9.406, 9.851, 12.703], [9.85, 0.458, 8.634], [9.698, 9.845, 11.105], [0.02, 0.278, 13.463], [0.876, 2.517, 12.347], [1.855, 7.496, 11.006], [3.967, 4.629, 5.328], [7.546, 1.38, 7.898], [0.984, 8.976, 9.199], [6.534, 10.408, 12.33], [3.644, 0.997, 6.809], [3.87, 9.921, 6.379], [9.304, 4.615, 6.37], [6.644, 5.382, 11.061], [1.226, 3.705, 5.619], [9.029, 5.946, 9.614], [7.963, 4.576, 11.637], [8.76, 9.914, 6.552], [3.258, 1.998, 5.563], [0.128, 10.199, 9.798], [3.118, 8.7, 14.662], [5.959, 2.2, 9.878], [10.018, 5.514, 15.918], [3.307, 7.511, 18.914], [2.073, 2.758, 8.486], [1.522, 5.037, 20.831], [3.24, 9.049, 22.851], [2.985, 2.736, 15.966], [10.341, 4.798, 18.834], [1.488, 7.935, 23.136], [1.837, 7.633, 20.957], [1.902, 8.94, 17.244], [4.847, 3.82, 17.18], [6.683, 3.586, 14.982], [7.984, 7.784, 20.866], [6.11, 7.151, 18.74], [3.204, 2.234, 19.026], [3.254, 0.918, 20.588], [3.322, 6.208, 20.522], [4.976, 2.367, 21.005], [10.238, 0.022, 24.239], [8.487, 4.12, 24.665], [4.986, 4.119, 24.672], [1.601, 1.925, 14.835], [8.49, 1.314, 24.614], [1.49, 9.374, 24.663], [10.266, 8.232, 20.235], [8.512, 3.366, 17.319], [8.68, 5.243, 20.568], [10.237, 9.05, 22.85], [8.487, 9.372, 24.665], [4.987, 6.562, 24.615], [3.239, 5.269, 24.241], [10.235, 1.272, 22.654], [3.24, 0.019, 24.242], [1.485, 6.564, 24.608], [8.265, 2.577, 20.792], [1.484, 1.315, 24.612], [10.331, 0.896, 20.51], [10.471, 6.269, 20.482], [3.189, 9.951, 19.172], [6.738, 0.02, 24.241], [3.24, 3.8, 22.85], [8.486, 2.684, 23.139], [1.544, 2.304, 21.038], [6.734, 3.801, 22.852], [3.24, 1.273, 22.659], [4.988, 9.37, 24.668], [1.607, 3.52, 19.404], [6.732, 6.523, 22.659], [1.477, 10.273, 20.779], [6.735, 9.051, 22.849], [10.27, 2.394, 19.184], [10.238, 6.522, 22.655], [8.486, 7.935, 23.139], [6.736, 5.269, 24.243], [8.567, 4.11, 15.522], [6.264, 1.946, 18.782], [8.642, 8.951, 19.316], [5.023, 10.322, 20.814], [4.906, 8.813, 19.362], [1.491, 4.122, 24.665], [3.239, 6.523, 22.658], [4.991, 1.313, 24.617], [5.048, 5.05, 20.795], [8.489, 6.561, 24.609], [4.968, 3.577, 19.32], [6.732, 6.19, 20.489], [10.239, 3.798, 22.85], [4.988, 7.933, 23.14], [1.49, 2.684, 23.138], [10.239, 5.27, 24.238], [3.245, 4.755, 19.078], [6.672, 0.959, 20.484], [8.512, 0.037, 20.686], [4.987, 2.682, 23.142], [6.736, 1.275, 22.657], [7.92, 10.361, 13.189], [1.63, 3.802, 17.197], [4.987, 7.591, 21.008], [4.882, 8.922, 17.193], [5.332, 9.277, 12.667], [7.167, 7.58, 12.891], [3.872, 4.102, 14.778], [8.418, 7.693, 17.759], [10.397, 10.084, 18.794], [9.628, 2.78, 14.4], [9.619, 8.229, 13.064], [1.505, 8.825, 19.248], [6.864, 4.509, 19.111], [2.526, 9.268, 12.527], [4.906, 6.644, 16.077], [5.364, 4.764, 15.712], [6.134, 0.572, 16.778], [8.656, 3.711, 19.252], [7.235, 5.829, 15.958], [4.169, 1.255, 16.179], [0.816, 6.944, 18.526], [3.292, 8.073, 16.375], [0.876, 5.602, 17.138], [6.757, 7.527, 16.848], [2.265, 6.397, 16.221], [6.737, 9.869, 18.912]]}, "structure_after_r2SCAN": {"cell_angstrom": [10.5, 10.5, 30.0], "elements": "O Si O Si O O O Si O O Si Si O O Si Si O Si O Si O O O O O O Si O O Si Si O Si O O O O O O O O O Si O Si Si Si Si O O O O O O O O Si Si O O O O Si Si O O Si O O O O Si O O Hf O Hf O O O O O O O Hf Hf O Hf O O O O O O O O O O O Hf O Hf O O O Hf Hf O Hf O Hf O O O O Hf O O O O O Hf Hf Hf O Hf O Hf O O O O O Hf Hf O Hf Hf Hf O Hf O Hf O O O O O O O O O O O O Ta O Pr O Ta Pr Ta O O O Ta Ta Ta O O", "tags": "10011010111001110001011000111001110010000001100101111000100010110011111012112111111111122212211122222221211122212221212122211111222121122221112211111111111111111111111111", "positions_angstrom": [[3.157, 0.872, 11.909], [8.084, 5.656, 6.755], [2.458, 1.23, 7.952], [0.447, 1.721, 13.746], [4.154, 5.862, 9.991], [4.621, 7.228, 5.66], [2.366, 2.867, 10.073], [8.967, 0.831, 7.34], [7.122, 8.733, 15.484], [5.83, 7.934, 10.499], [2.019, 1.78, 11.262], [7.81, 8.662, 6.957], [7.625, 8.585, 8.59], [4.822, 6.43, 12.38], [5.039, 5.281, 11.192], [6.541, 9.128, 9.658], [8.011, 5.58, 8.384], [2.859, 3.557, 5.922], [8.404, 7.239, 6.428], [8.62, 6.964, 12.411], [5.014, 1.647, 7.398], [8.659, 6.99, 10.789], [7.454, 3.016, 11.841], [6.356, 9.006, 6.325], [0.539, 3.223, 8.12], [4.599, 8.04, 8.124], [5.932, 2.535, 11.451], [9.121, 4.492, 10.386], [8.614, 5.339, 12.802], [5.016, 5.669, 6.074], [3.93, 6.607, 8.55], [7.148, 10.055, 10.84], [1.278, 7.391, 9.476], [4.825, 3.733, 11.671], [9.648, 1.973, 6.391], [4.716, 5.544, 7.652], [1.134, 0.666, 10.488], [10.43, 6.488, 9.108], [6.643, 5.344, 5.99], [5.637, 10.237, 8.914], [2.336, 6.854, 8.308], [2.965, 3.714, 7.534], [6.07, 1.26, 8.545], [5.805, 1.25, 12.42], [5.773, 7.722, 12.126], [10.417, 3.417, 6.601], [4.815, 8.59, 6.594], [9.429, 9.704, 12.649], [9.85, 0.458, 8.634], [9.675, 9.709, 11.045], [0.137, 0.078, 13.318], [1.039, 2.429, 12.392], [1.855, 7.461, 10.974], [3.967, 4.629, 5.328], [7.546, 1.38, 7.898], [0.984, 8.976, 9.199], [6.572, 10.353, 12.318], [3.644, 0.997, 6.809], [3.87, 9.921, 6.379], [9.304, 4.615, 6.37], [6.659, 5.281, 10.942], [1.226, 3.705, 5.619], [9.043, 5.918, 9.598], [7.977, 4.479, 11.515], [8.76, 9.914, 6.552], [3.258, 1.998, 5.563], [0.111, 10.182, 9.795], [3.185, 8.43, 14.337], [5.916, 2.175, 9.87], [9.922, 5.295, 15.433], [3.303, 7.217, 18.392], [2.073, 2.758, 8.486], [1.463, 4.782, 20.332], [3.212, 8.74, 22.356], [3.081, 2.319, 15.936], [10.243, 4.548, 18.372], [1.46, 7.626, 22.642], [1.829, 7.354, 20.459], [1.854, 8.682, 16.806], [4.896, 3.486, 16.782], [6.606, 3.368, 14.493], [8.011, 7.456, 20.398], [6.086, 6.863, 18.318], [3.114, 1.932, 18.338], [3.219, 0.657, 20.058], [3.299, 5.923, 20.042], [4.893, 2.067, 20.492], [10.21, -0.287, 23.744], [8.459, 3.81, 24.17], [4.958, 3.81, 24.178], [1.585, 1.59, 14.858], [8.462, 1.004, 24.119], [1.462, 9.064, 24.168], [10.255, 7.975, 19.788], [8.417, 3.113, 16.881], [8.64, 4.912, 20.154], [10.209, 8.74, 22.355], [8.458, 9.062, 24.17], [4.959, 6.253, 24.121], [3.211, 4.96, 23.746], [10.207, 0.963, 22.16], [3.212, -0.291, 23.747], [1.457, 6.254, 24.113], [8.241, 2.26, 20.339], [1.456, 1.006, 24.117], [10.297, 0.612, 20.025], [10.398, 6.003, 20.007], [3.169, 9.665, 18.7], [6.71, -0.289, 23.747], [3.212, 3.49, 22.356], [8.458, 2.375, 22.644], [1.556, 2.025, 20.51], [6.706, 3.491, 22.357], [3.212, 0.963, 22.164], [4.96, 9.061, 24.174], [1.537, 3.293, 18.912], [6.704, 6.214, 22.165], [1.451, 10.002, 20.291], [6.707, 8.742, 22.354], [10.222, 2.123, 18.71], [10.209, 6.212, 22.16], [8.458, 7.626, 22.644], [6.708, 4.959, 23.748], [8.483, 3.895, 15.107], [6.314, 1.672, 18.34], [8.63, 8.654, 18.854], [4.987, 10.049, 20.334], [4.89, 8.539, 18.907], [1.462, 3.812, 24.17], [3.211, 6.214, 22.163], [4.963, 1.004, 24.123], [5.027, 4.767, 20.36], [8.461, 6.251, 24.114], [4.987, 3.317, 18.881], [6.714, 5.887, 20.04], [10.211, 3.488, 22.355], [4.96, 7.623, 22.646], [1.461, 2.374, 22.643], [10.211, 4.96, 23.744], [3.251, 4.436, 18.652], [6.668, 0.644, 20.027], [8.5, -0.275, 20.236], [4.959, 2.373, 22.647], [6.708, 0.965, 22.163], [7.976, 10.278, 13.157], [1.543, 3.631, 16.792], [4.947, 7.303, 20.532], [4.928, 8.629, 16.767], [5.387, 9.227, 12.662], [7.165, 7.465, 12.856], [3.724, 3.704, 14.546], [8.397, 7.316, 17.37], [10.345, 9.799, 18.316], [9.606, 2.484, 14.191], [9.621, 8.096, 13.029], [1.471, 8.548, 18.778], [6.831, 4.249, 18.674], [2.427, 9.256, 12.404], [4.843, 6.333, 15.715], [5.255, 4.462, 15.273], [6.274, 0.277, 16.355], [8.618, 3.42, 18.803], [7.157, 5.563, 15.537], [4.283, 0.865, 15.723], [0.783, 6.677, 18.074], [3.282, 7.768, 16.034], [0.788, 5.377, 16.646], [6.724, 7.228, 16.444], [2.18, 6.163, 15.733], [6.737, 9.579, 18.476]]}, "notes_on_the_results": {"known_limit": "Where our DFT code holds a lanthanide's 4f shell in the core, it uses pslibrary's PAW files with an added f projector. That projector was set by agreement with VASP, so a repeat in VASP isn't wholly independent. "}, "run_times": ["melt and quench of 2 cells with the learned potential PET-MAD, 64 runs (170 atoms): 3,091 to 5,997 s each on 4 vCPUs (AMD EPYC, Intel Xeon).", "r²SCAN relaxation in our DFT code, 128 runs (170 atoms): 136 to 836 s each on 16 vCPUs (AMD EPYC, Intel Xeon).", "HSE06 single point in our DFT code, 4 runs (170 atoms): 491 to 578 s each on 16 vCPUs (AMD EPYC)."]}